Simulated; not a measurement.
{"formula": "Sc3GaO", "space_group": "Cmcm", "property": "electric field gradients and quadrupole couplings", "method": {"name": "r²SCAN", "program": "dft", "known_error": "In our tests on 74 crystals, 83 quadrupole couplings of various elements lay typically 10% from the measured ones, and within 25% four times in five, though small ones can be far off."}, "notes": ["The gradients are for atoms at rest. Vzz is the tensor's principal value of largest size. A coupling is the size of eQVzz/h, for the isotope's tabulated quadrupole moment Q (Stone, IAEA, INDC(NDS)-0833, 2021). A site's number counts its element's sites in the structure's order."], "caution": "Some of these results are doubtful; see the notes after them.", "values": {"sites": {"Sc1": {"Vzz_1e21_V_per_m2": -4.33, "asymmetry": 0.44, "isotope": "45Sc", "quadrupole_coupling_size_MHz": 23.0, "highest_NQR_line_MHz": 4.84}, "Sc2": {"Vzz_1e21_V_per_m2": -1.15, "asymmetry": 0.0, "isotope": "45Sc", "quadrupole_coupling_size_MHz": 6.1, "highest_NQR_line_MHz": 1.31}, "Ga": {"Vzz_1e21_V_per_m2": 9.59, "asymmetry": 0.35, "Vzz_axis": "along a", "isotope": "69Ga", "quadrupole_coupling_size_MHz": 39.7, "highest_NQR_line_MHz": 20.2}, "O": {"Vzz_1e21_V_per_m2": 1.25, "asymmetry": 0.17, "isotope": "17O", "quadrupole_coupling_size_MHz": 0.773, "highest_NQR_line_MHz": 0.231}}}, "structure": {"cell": {"a": 3.355, "b": 11.376, "c": 8.724}, "sites": [["Sc", "4c", 0, 0.0457, 0.25], ["Sc", "8f", 0, 0.3732, 0.0462], ["Ga", "4c", 0, 0.7455, 0.25], ["O", "4a", 0, 0, 0]], "relaxed_in": "r²SCAN", "starting_structure": "a calculated one from the Alexandria database"}, "ground_state": {"method": "r²SCAN", "program": "dft", "energy_above_hull_meV_per_atom": 0, "magnetic_order": "none"}, "notes_on_the_results": {"notes": ["By Löwdin's projections, Ga's p orbital along the axis of Vzz holds 0.78 electrons, and the two across it 1.06 each on average. These counts move charge from anions to cations, so they compare only between sites with like neighbours, and to about 0.03 electron. In our tests such counts followed large changes of a gradient, but not always those of about 10%.", "At Sc1, Sc2 and O, a coarser mesh of k-points may change the gradient by up to a quarter, or by 0.04 × 10²¹ V/m² where it is small."]}, "run_times": {"this_property": ["r²SCAN single point with electric field gradients, 2 runs (10 atoms): 11 s (1,176 k-points) and 21 s (2,304 k-points) on 16 vCPUs (AMD EPYC).", "r²SCAN single point (10 atoms, 600 k-points): 27 s on 4 vCPUs (AMD EPYC).", "Together these used 10 vCPU-minutes."]}}